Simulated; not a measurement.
{"formula": "Li4ScIn3Si8O24", "space_group": "P2", "property": "orbital make-up of the electronic states", "method": {"name": "r²SCAN, with Löwdin's projections of the states", "program": "our DFT code", "known_error": "In our tests on 61 crystals, our DFT code and VASP agreed within 0.05 eV on a centre and 1 point on a share nine times in ten, but another choice of orbitals often changes a share by 10 to 60% of itself, and typically moves a centre by 0.1 eV, or by 0.3 for an early metal's d and 0.7 for a metal's p."}, "notes": ["Our DFT code projects the states on free atoms' orbitals, made orthogonal by Löwdin's method, and our own script averages over energy, so counts and shares are approximate.", "A shell's centre is the mean energy of the middle 80% of its filled states, over all its element's atoms, and its marks are the means around their 10% and 90% points. Its count includes its share of the bonds, so a formally empty shell has one too.", "What a shell has below the lowest energy that is counted, as in the 2s bands of N, O and F, is left out, so its count can be short.", "Energies are from the valence-band top, and states are counted down to −12 eV, or −17 for In 5s. A shell may have gaps between its marks, so its centre is a mean and needn't be a level. Weight in a distant band can pull a mark far out, and the centre too.", "The shares of the highest filled and the lowest empty state are means over any states that are degenerate with them. Those within 0.3 eV can differ, since a flatter band nearby can outweigh that state.", "The d shell of Sc is wide enough to take in part of the neighbours' states, so its weight in the filled states can be too high.", "These states are calculated without spin–orbit coupling, which would split In 5p.", "The remaining notes are on the crystal's structure and ground state.", "The gap in r²SCAN is typically 20 to 30% too narrow, by our tests."], "caution": "Some of these results are doubtful; see the notes after them.", "values": {"filled_shells": {"Sc 3d": {"electrons_per_atom": 1.1, "centre_eV": -2.73, "lower_mark_eV": -4.9, "upper_mark_eV": -0.8}, "In 5s": {"electrons_per_atom": 0.5, "centre_eV": -5.19, "lower_mark_eV": -6.6, "upper_mark_eV": -2.5}, "In 5p": {"electrons_per_atom": 0.7, "centre_eV": -3.5, "lower_mark_eV": -5.3, "upper_mark_eV": -1.4}, "Si 3p": {"electrons_per_atom": 0.9, "centre_eV": -4.15, "lower_mark_eV": -6.5, "upper_mark_eV": -1.7}, "O 2p": {"electrons_per_atom": 5.1, "centre_eV": -2.32, "lower_mark_eV": -5.7, "upper_mark_eV": -0.4}}, "shares_within_0.3_eV_of_the_valence_band_top_percent": {"O 2p": 96, "Si 3p": 1, "the rest": 2}, "shares_within_0.3_eV_of_the_conduction_band_bottom_percent": {"In 5s": 31, "O 2p": 11, "Si 3p": 2, "Sc 3d": 1, "In 5p": 1, "the rest": 54}, "shares_of_the_highest_filled_state_percent": {"O 2p": 97, "the rest": 2}, "shares_of_the_lowest_empty_state_percent": {"In 5s": 30, "O 2p": 8, "Si 3p": 1, "Sc 3d": 1, "the rest": 60}}, "structure": {"cell": {"a": 5.382, "b": 9.079, "c": 9.386, "beta": 102.01}, "sites": [["Li", "1a", 0, 0, 0], ["Li", "1b", 0, 0.016, 0.5], ["Li", "1c", 0.5, 0.518, 0], ["Li", "1d", 0.5, 0.5044, 0.5], ["Sc", "1a", 0, 0.6504, 0], ["In", "1b", 0, 0.3686, 0.5], ["In", "1c", 0.5, 0.8659, 0], ["In", "1d", 0.5, 0.1523, 0.5], ["Si", "2e", 0.2281, 0.3463, 0.1976], ["Si", "2e", 0.2267, 0.6753, 0.6985], ["Si", "2e", 0.2719, 0.8452, 0.301], ["Si", "2e", 0.2713, 0.175, 0.8022], ["O", "2e", 0.057, 0.2776, 0.8538], ["O", "2e", 0.061, 0.7409, 0.355], ["O", "2e", 0.2072, 0.8401, 0.1222], ["O", "2e", 0.209, 0.1769, 0.6228], ["O", "2e", 0.2325, 0.5056, 0.1242], ["O", "2e", 0.247, 0.5167, 0.6278], ["O", "2e", 0.254, 1.0043, 0.3714], ["O", "2e", 0.2563, 0.0162, 0.873], ["O", "2e", 0.2842, 0.6755, 0.8776], ["O", "2e", 0.2915, 0.3451, 0.3767], ["O", "2e", 0.4437, 0.2449, 0.1456], ["O", "2e", 0.4394, 0.7804, 0.6475]], "relaxed_in": "r²SCAN", "starting_structure": "a calculated one from the Materials Project"}, "ground_state": {"method": "r²SCAN", "program": "our DFT code", "energy_above_hull_meV_per_atom": 1, "magnetic_order": "none"}, "notes_on_the_results": {"notes": ["The rest of the states lies in shells that aren't named, such as most elements' outer s, or in no orbital, as between the atoms. At the conduction-band bottom it is so large that the named shells are a poor description. Most metals' empty p shells aren't projected on, so their neighbours' counts and shares take in part of that weight."]}, "run_times": {"this_property": ["Our DFT code, r²SCAN single point with density of states (40 atoms, 45 k-points, 396-point k-mesh for the density of states): 6.9 min on 16 vCPUs (Intel Xeon)."]}}